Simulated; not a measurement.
{"series": "A molecule breaks one of a surface atom's bonds (the etchant: H₂O; the proton's relay: none; the surface: α-cristobalite SiO₂(101) with 4.9 NH₂ per nm²; the site: 1; the atom's end groups at first: (OH); the kind of bond: one to the solid; the earlier steps' gas: H₂O)", "what_changes": "the number of earlier steps on that atom", "about": "These values are gathered from the members' own records, and the series may have further members that aren't given here. A pair of members is compared in the methods that have both. The methods disagree on it if two put it in opposite orders, each by more than any stated margin, and it's otherwise too close to tell if one is within that margin. Signs are counted likewise. A percentage is null where the mean size is within the margin. Agreement between methods doesn't show that they're right.", "quantities": [{"quantity": "the barrier from the lowest earlier minimum on the surface to the saddle, in eV", "methods_and_checks": ["Plane-wave PAW DFT on slabs in VASP 6.6.1, with no zero-point terms. A learned potential proposed the structures, r²SCAN+rVV10 converged them, and any other method is a single point on those. Where 17 saddles from the same search were set against experiments, mostly for small molecules on silicon and metals, r²SCAN+rVV10's energy from the gas was off by 0.38 eV on average (70% of their mean size), and too low in 16. Against seven measured activation energies of eliminations from silanes, halodisilanes and germanes in the gas, r²SCAN+rVV10 with zero-point terms was off by 0.18 eV on average (8%), and missed our mark on the changes between like reactions (0.28 eV off, or about 100% of their mean size). On those molecules ωB97M-V (7%) and CCSD(T) (5%) met our marks. The highest step of one atom's removal didn't predict the measured activation energies of eight whole etches of Si and SiO₂, and missed our mark. Three of those, all by halogens or their atoms, had a stage for which no path to a stable product was found, and the other five were off by 0.8 eV on average (about 80%). These checks, and any counts of repeated searches, are from calculations in our DFT code, another code. The quickest 26 of 28 steps that were searched afresh in both codes had the same sort of outcome, though in one a search found only a part of the path. Their r²SCAN+rVV10 barriers and other energies differed by a mean 0.018 eV (under 2%), and by at most 0.05 eV but for two reaction energies (0.13 and 0.28 eV), whose searches probably found different products. The other 2 weren't compared. RPBE has no dispersion term, so can put a state that dispersion binds, as it does a large adsorbed molecule, far too high. The methods' agreement is therefore also counted without it. A value “on a cluster” is a hybrid's on the slab, corrected to the named method on a cluster that is cut from it, and so isn't independent of that hybrid's."], "members": [{"member": "0, (*O)₃Si(OH), bond to *O (a back bond)", "note": "Its own record lists a doubt.", "r²SCAN+rVV10": 1.73, "CCSD(T) on a cluster": 1.96, "HSE06-D3(BJ)": 1.84, "rev-vdW-DF2": 1.63, "RPBE": 1.92, "ωB97M-V on a cluster": 1.85}, {"member": "1, (*O)₂Si(OH)₂, bond to *O (a back bond)", "note": "Its own record lists a doubt.", "r²SCAN+rVV10": 1.52, "CCSD(T) on a cluster": 1.67, "HSE06-D3(BJ)": 1.57, "rev-vdW-DF2": 1.41, "RPBE": 1.43, "ωB97M-V on a cluster": 1.58}, {"member": "2, (*O)Si(OH)₃, bond to *O (a back bond)", "note": "Its own record lists a doubt. A proton is held on the way by the surface's own N, so the surface helps this path as a base or a relay would. ", "r²SCAN+rVV10": 1.32, "CCSD(T) on a cluster": 1.45, "HSE06-D3(BJ)": 1.38, "rev-vdW-DF2": 1.2, "RPBE": 1.21, "ωB97M-V on a cluster": 1.37}], "agreement": {"margin": 0.03, "all methods but CCSD(T) on a cluster and RPBE and ωB97M-V on a cluster": {"on_each_member's_sign": {"agree": 3, "disagree": 0}, "on_each_pair's_order": {"agree": 3, "disagree": 0}}, "all methods": {"on_each_member's_sign": {"agree": 3, "disagree": 0}, "on_each_pair's_order": {"agree": 3, "disagree": 0}}, "HSE06-D3(BJ) against r²SCAN+rVV10": {"on_each_member's_sign": {"agree": 3, "disagree": 0}, "on_each_pair's_order": {"agree": 3, "disagree": 0}, "mean_difference": 0.0733, "mean_absolute_difference_as_percent_of_the_mean_size": 4.8, "mean_absolute_difference_in_changes_between_members_as_percent_of_their_mean_size": 14.6}, "rev-vdW-DF2 against r²SCAN+rVV10": {"on_each_member's_sign": {"agree": 3, "disagree": 0}, "on_each_pair's_order": {"agree": 3, "disagree": 0}, "mean_difference": -0.11, "mean_absolute_difference_as_percent_of_the_mean_size": 7.2, "mean_absolute_difference_in_changes_between_members_as_percent_of_their_mean_size": 4.9}, "CCSD(T) on a cluster against r²SCAN+rVV10": {"on_each_member's_sign": {"agree": 3, "disagree": 0}, "on_each_pair's_order": {"agree": 3, "disagree": 0}, "mean_difference": 0.17, "mean_absolute_difference_as_percent_of_the_mean_size": 11.2, "mean_absolute_difference_in_changes_between_members_as_percent_of_their_mean_size": 24.4}, "RPBE against r²SCAN+rVV10": {"on_each_member's_sign": {"agree": 3, "disagree": 0}, "on_each_pair's_order": {"agree": 3, "disagree": 0}, "mean_difference": -0.00333, "mean_absolute_difference_as_percent_of_the_mean_size": 8.5, "mean_absolute_difference_in_changes_between_members_as_percent_of_their_mean_size": 73.2}, "ωB97M-V on a cluster against r²SCAN+rVV10": {"on_each_member's_sign": {"agree": 3, "disagree": 0}, "on_each_pair's_order": {"agree": 3, "disagree": 0}, "mean_difference": 0.0767, "mean_absolute_difference_as_percent_of_the_mean_size": 5.0, "mean_absolute_difference_in_changes_between_members_as_percent_of_their_mean_size": 17.1}}}, {"quantity": "the largest rise on the whole way from the reactants to the products, any desorption included, in eV", "methods_and_checks": ["Plane-wave PAW DFT on slabs in VASP 6.6.1, with no zero-point terms. A learned potential proposed the structures, r²SCAN+rVV10 converged them, and any other method is a single point on those. Where 17 saddles from the same search were set against experiments, mostly for small molecules on silicon and metals, r²SCAN+rVV10's energy from the gas was off by 0.38 eV on average (70% of their mean size), and too low in 16. Against seven measured activation energies of eliminations from silanes, halodisilanes and germanes in the gas, r²SCAN+rVV10 with zero-point terms was off by 0.18 eV on average (8%), and missed our mark on the changes between like reactions (0.28 eV off, or about 100% of their mean size). On those molecules ωB97M-V (7%) and CCSD(T) (5%) met our marks. The highest step of one atom's removal didn't predict the measured activation energies of eight whole etches of Si and SiO₂, and missed our mark. Three of those, all by halogens or their atoms, had a stage for which no path to a stable product was found, and the other five were off by 0.8 eV on average (about 80%). These checks, and any counts of repeated searches, are from calculations in our DFT code, another code. The quickest 26 of 28 steps that were searched afresh in both codes had the same sort of outcome, though in one a search found only a part of the path. Their r²SCAN+rVV10 barriers and other energies differed by a mean 0.018 eV (under 2%), and by at most 0.05 eV but for two reaction energies (0.13 and 0.28 eV), whose searches probably found different products. The other 2 weren't compared. RPBE has no dispersion term, so can put a state that dispersion binds, as it does a large adsorbed molecule, far too high. The methods' agreement is therefore also counted without it. A value “on a cluster” is a hybrid's on the slab, corrected to the named method on a cluster that is cut from it, and so isn't independent of that hybrid's."], "members": [{"member": "0, (*O)₃Si(OH), bond to *O (a back bond)", "note": "Its own record lists a doubt.", "r²SCAN+rVV10": 1.73, "CCSD(T) on a cluster": 1.96, "HSE06-D3(BJ)": 1.84, "rev-vdW-DF2": 1.63, "RPBE": 1.92, "ωB97M-V on a cluster": 1.85}, {"member": "1, (*O)₂Si(OH)₂, bond to *O (a back bond)", "note": "Its own record lists a doubt.", "r²SCAN+rVV10": 1.52, "CCSD(T) on a cluster": 1.67, "HSE06-D3(BJ)": 1.57, "rev-vdW-DF2": 1.41, "RPBE": 1.43, "ωB97M-V on a cluster": 1.58}, {"member": "2, (*O)Si(OH)₃, bond to *O (a back bond)", "note": "Its own record lists a doubt. In r²SCAN+rVV10 its surface after the step lies 0.17 eV above the lowest product found, so a better way to the gas may need up to that much less. A proton is held on the way by the surface's own N, so the surface helps this path as a base or a relay would. ", "r²SCAN+rVV10": 1.57, "CCSD(T) on a cluster": 1.47, "HSE06-D3(BJ)": 1.51, "rev-vdW-DF2": 1.41, "RPBE": 1.21, "ωB97M-V on a cluster": 1.46}], "agreement": {"margin": 0.03, "all methods but CCSD(T) on a cluster and RPBE and ωB97M-V on a cluster": {"on_each_member's_sign": {"agree": 3, "disagree": 0}, "on_each_pair's_order": {"agree": 2, "disagree": 1}}, "all methods": {"on_each_member's_sign": {"agree": 3, "disagree": 0}, "on_each_pair's_order": {"agree": 2, "disagree": 1}}, "HSE06-D3(BJ) against r²SCAN+rVV10": {"on_each_member's_sign": {"agree": 3, "disagree": 0}, "on_each_pair's_order": {"agree": 2, "disagree": 1}, "mean_difference": 0.0333, "mean_absolute_difference_as_percent_of_the_mean_size": 4.6, "mean_absolute_difference_in_changes_between_members_as_percent_of_their_mean_size": 81.0}, "rev-vdW-DF2 against r²SCAN+rVV10": {"on_each_member's_sign": {"agree": 3, "disagree": 0}, "on_each_pair's_order": {"agree": 2, "disagree": 0, "too_close_to_tell": 1}, "mean_difference": -0.123, "mean_absolute_difference_as_percent_of_the_mean_size": 7.7, "mean_absolute_difference_in_changes_between_members_as_percent_of_their_mean_size": 28.6}, "CCSD(T) on a cluster against r²SCAN+rVV10": {"on_each_member's_sign": {"agree": 3, "disagree": 0}, "on_each_pair's_order": {"agree": 2, "disagree": 1}, "mean_difference": 0.0933, "mean_absolute_difference_as_percent_of_the_mean_size": 10.0, "mean_absolute_difference_in_changes_between_members_as_percent_of_their_mean_size": 157.1}, "RPBE against r²SCAN+rVV10": {"on_each_member's_sign": {"agree": 3, "disagree": 0}, "on_each_pair's_order": {"agree": 2, "disagree": 1}, "mean_difference": -0.0867, "mean_absolute_difference_as_percent_of_the_mean_size": 13.3, "mean_absolute_difference_in_changes_between_members_as_percent_of_their_mean_size": 261.9}, "ωB97M-V on a cluster against r²SCAN+rVV10": {"on_each_member's_sign": {"agree": 3, "disagree": 0}, "on_each_pair's_order": {"agree": 2, "disagree": 1}, "mean_difference": 0.0233, "mean_absolute_difference_as_percent_of_the_mean_size": 6.0, "mean_absolute_difference_in_changes_between_members_as_percent_of_their_mean_size": 109.5}}}, {"quantity": "the saddle's energy from the gas, in eV", "methods_and_checks": ["Plane-wave PAW DFT on slabs in VASP 6.6.1, with no zero-point terms. A learned potential proposed the structures, r²SCAN+rVV10 converged them, and any other method is a single point on those. Where 17 saddles from the same search were set against experiments, mostly for small molecules on silicon and metals, r²SCAN+rVV10's energy from the gas was off by 0.38 eV on average (70% of their mean size), and too low in 16. Against seven measured activation energies of eliminations from silanes, halodisilanes and germanes in the gas, r²SCAN+rVV10 with zero-point terms was off by 0.18 eV on average (8%), and missed our mark on the changes between like reactions (0.28 eV off, or about 100% of their mean size). On those molecules ωB97M-V (7%) and CCSD(T) (5%) met our marks. The highest step of one atom's removal didn't predict the measured activation energies of eight whole etches of Si and SiO₂, and missed our mark. Three of those, all by halogens or their atoms, had a stage for which no path to a stable product was found, and the other five were off by 0.8 eV on average (about 80%). These checks, and any counts of repeated searches, are from calculations in our DFT code, another code. The quickest 26 of 28 steps that were searched afresh in both codes had the same sort of outcome, though in one a search found only a part of the path. Their r²SCAN+rVV10 barriers and other energies differed by a mean 0.018 eV (under 2%), and by at most 0.05 eV but for two reaction energies (0.13 and 0.28 eV), whose searches probably found different products. The other 2 weren't compared. RPBE has no dispersion term, so can put a state that dispersion binds, as it does a large adsorbed molecule, far too high. The methods' agreement is therefore also counted without it. A value “on a cluster” is a hybrid's on the slab, corrected to the named method on a cluster that is cut from it, and so isn't independent of that hybrid's."]}, {"quantity": "the adsorption energy, in eV", "methods_and_checks": ["Plane-wave PAW DFT on slabs in VASP 6.6.1, with no zero-point terms. A learned potential proposed the structures, r²SCAN+rVV10 converged them, and any other method is a single point on those. Where 17 saddles from the same search were set against experiments, mostly for small molecules on silicon and metals, r²SCAN+rVV10's energy from the gas was off by 0.38 eV on average (70% of their mean size), and too low in 16. Against seven measured activation energies of eliminations from silanes, halodisilanes and germanes in the gas, r²SCAN+rVV10 with zero-point terms was off by 0.18 eV on average (8%), and missed our mark on the changes between like reactions (0.28 eV off, or about 100% of their mean size). On those molecules ωB97M-V (7%) and CCSD(T) (5%) met our marks. The highest step of one atom's removal didn't predict the measured activation energies of eight whole etches of Si and SiO₂, and missed our mark. Three of those, all by halogens or their atoms, had a stage for which no path to a stable product was found, and the other five were off by 0.8 eV on average (about 80%). These checks, and any counts of repeated searches, are from calculations in our DFT code, another code. The quickest 26 of 28 steps that were searched afresh in both codes had the same sort of outcome, though in one a search found only a part of the path. Their r²SCAN+rVV10 barriers and other energies differed by a mean 0.018 eV (under 2%), and by at most 0.05 eV but for two reaction energies (0.13 and 0.28 eV), whose searches probably found different products. The other 2 weren't compared. RPBE has no dispersion term, so can put a state that dispersion binds, as it does a large adsorbed molecule, far too high. The methods' agreement is therefore also counted without it. A value “on a cluster” is a hybrid's on the slab, corrected to the named method on a cluster that is cut from it, and so isn't independent of that hybrid's."]}, {"quantity": "the reaction energy, in eV", "methods_and_checks": ["Plane-wave PAW DFT on slabs in VASP 6.6.1, with no zero-point terms. A learned potential proposed the structures, r²SCAN+rVV10 converged them, and any other method is a single point on those. Where 17 saddles from the same search were set against experiments, mostly for small molecules on silicon and metals, r²SCAN+rVV10's energy from the gas was off by 0.38 eV on average (70% of their mean size), and too low in 16. Against seven measured activation energies of eliminations from silanes, halodisilanes and germanes in the gas, r²SCAN+rVV10 with zero-point terms was off by 0.18 eV on average (8%), and missed our mark on the changes between like reactions (0.28 eV off, or about 100% of their mean size). On those molecules ωB97M-V (7%) and CCSD(T) (5%) met our marks. The highest step of one atom's removal didn't predict the measured activation energies of eight whole etches of Si and SiO₂, and missed our mark. Three of those, all by halogens or their atoms, had a stage for which no path to a stable product was found, and the other five were off by 0.8 eV on average (about 80%). These checks, and any counts of repeated searches, are from calculations in our DFT code, another code. The quickest 26 of 28 steps that were searched afresh in both codes had the same sort of outcome, though in one a search found only a part of the path. Their r²SCAN+rVV10 barriers and other energies differed by a mean 0.018 eV (under 2%), and by at most 0.05 eV but for two reaction energies (0.13 and 0.28 eV), whose searches probably found different products. The other 2 weren't compared. RPBE has no dispersion term, so can put a state that dispersion binds, as it does a large adsorbed molecule, far too high. The methods' agreement is therefore also counted without it. A value “on a cluster” is a hybrid's on the slab, corrected to the named method on a cluster that is cut from it, and so isn't independent of that hybrid's."], "members": [{"member": "0, (*O)₃Si(OH), bond to *O (a back bond)", "note": "Its own record lists a doubt.", "r²SCAN+rVV10": -0.13, "CCSD(T) on a cluster": 0.05, "HSE06-D3(BJ)": -0.01, "rev-vdW-DF2": -0.05, "RPBE": 0.41, "ωB97M-V on a cluster": -0.02}, {"member": "1, (*O)₂Si(OH)₂, bond to *O (a back bond)", "note": "Its own record lists a doubt. It's to the lowest product found, which is at another bond or site than the path. The path's own is +0.05 eV in r²SCAN+rVV10.", "r²SCAN+rVV10": -0.31, "HSE06-D3(BJ)": -0.23, "rev-vdW-DF2": -0.28, "RPBE": -0.12}, {"member": "2, (*O)Si(OH)₃, bond to *O (a back bond)", "note": "Its own record lists a doubt. It's to the lowest product found. The path's own is +0.82 eV in r²SCAN+rVV10, from a higher form of the surface. This value counts from a form of the surface 0.06 eV below the prepared one in r²SCAN+rVV10. ", "r²SCAN+rVV10": 0.7, "HSE06-D3(BJ)": 0.73, "rev-vdW-DF2": 0.66, "RPBE": 0.16}], "agreement": {"margin": 0.03, "all methods but CCSD(T) on a cluster and RPBE and ωB97M-V on a cluster": {"on_each_member's_sign": {"agree": 2, "disagree": 0, "too_close_to_tell": 1}, "on_each_pair's_order": {"agree": 3, "disagree": 0}}, "all methods": {"on_each_member's_sign": {"agree": 2, "disagree": 1}, "on_each_pair's_order": {"agree": 2, "disagree": 1}}, "HSE06-D3(BJ) against r²SCAN+rVV10": {"on_each_member's_sign": {"agree": 2, "disagree": 0, "too_close_to_tell": 1}, "on_each_pair's_order": {"agree": 3, "disagree": 0}, "mean_difference": 0.0767, "mean_absolute_difference_as_percent_of_the_mean_size": 20.2, "mean_absolute_difference_in_changes_between_members_as_percent_of_their_mean_size": 8.9}, "rev-vdW-DF2 against r²SCAN+rVV10": {"on_each_member's_sign": {"agree": 3, "disagree": 0}, "on_each_pair's_order": {"agree": 3, "disagree": 0}, "mean_difference": 0.0233, "mean_absolute_difference_as_percent_of_the_mean_size": 13.2, "mean_absolute_difference_in_changes_between_members_as_percent_of_their_mean_size": 11.9}, "RPBE against r²SCAN+rVV10": {"on_each_member's_sign": {"agree": 2, "disagree": 1}, "on_each_pair's_order": {"agree": 2, "disagree": 1}, "mean_difference": 0.0633, "mean_absolute_difference_as_percent_of_the_mean_size": 111.4, "mean_absolute_difference_in_changes_between_members_as_percent_of_their_mean_size": 106.9}}}]}